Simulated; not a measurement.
{"formula": "Cs2(UO2)2(SO4)3", "space_group": "P-42_1m", "property": "orbital make-up of the electronic states", "method": {"name": "r²SCAN, with Löwdin's projections of the states", "program": "our DFT code", "known_error": "In our tests on 61 crystals, our DFT code and VASP agreed within 0.05 eV on a centre and 1 point on a share nine times in ten, but another choice of orbitals often changes a share by 10 to 60% of itself, and typically moves a centre by 0.1 eV, or by 0.3 for an early metal's d and 0.7 for a metal's p."}, "notes": ["Our DFT code projects the states on free atoms' orbitals, made orthogonal by Löwdin's method, and our own script averages over energy, so counts and shares are approximate.", "A shell's centre is the mean energy of the middle 80% of its filled states, over all its element's atoms, and its marks are the means around their 10% and 90% points. Its count includes its share of the bonds, so a formally empty shell has one too.", "What a shell has below the lowest energy that is counted, as in the 2s bands of N, O and F, is left out, so its count can be short.", "Energies are from the valence-band top, and states are counted down to −12 eV, or −17 for Cs 5p. A shell may have gaps between its marks, so its centre is a mean and needn't be a level. Weight in a distant band can pull a mark far out, and the centre too.", "In reality the 5f states of U are much changed by spin–orbit coupling and by correlation, which are left out, so their figures are only a rough guide.", "The shares of the highest filled and the lowest empty state are means over any states that are degenerate with them. Those within 0.3 eV can differ, since a flatter band nearby can outweigh that state.", "The rest of the states lies in shells that aren't named, such as most elements' outer s, or in no orbital, as between the atoms. Most metals' empty p shells aren't projected on, so their neighbours' counts and shares take in part of that weight.", "The empty d shell of Cs isn't projected on, so the other atoms' shares take in part of that weight.", "The d shell of U is wide enough to take in part of the neighbours' states, so its weight in the filled states can be too high.", "These states are calculated without spin–orbit coupling, which would split Cs 5p.", "The remaining notes are on the crystal's structure and ground state.", "Where empty 5f levels set the gap, that in r²SCAN can be far narrower than a hybrid functional's, and we haven't tested it against measurement.", "With spin–orbit coupling a gap in r²SCAN is usually too narrow, so it needn't be nearer the real one than the gap without."], "caution": "The crystal's structure or ground state is in some doubt; see the notes after the results.", "values": {"filled_shells": {"Cs 5p": {"electrons_per_atom": 6.0, "centre_eV": -5.74, "lower_mark_eV": -6.1, "upper_mark_eV": -5.0}, "U 6d": {"electrons_per_atom": 1.7, "centre_eV": -3.78, "lower_mark_eV": -7.4, "upper_mark_eV": -2.0}, "U 5f": {"electrons_per_atom": 2.6, "centre_eV": -1.76, "lower_mark_eV": -4.2, "upper_mark_eV": -0.6}, "S 3p": {"electrons_per_atom": 1.2, "centre_eV": -6.08, "lower_mark_eV": -6.8, "upper_mark_eV": -3.5}, "O 2p": {"electrons_per_atom": 4.7, "centre_eV": -2.69, "lower_mark_eV": -6.6, "upper_mark_eV": -0.4}}, "shares_within_0.3_eV_of_the_valence_band_top_percent": {"O 2p": 95, "U 5f": 3, "the rest": 2}, "shares_within_0.3_eV_of_the_conduction_band_bottom_percent": {"U 5f": 94, "O 2p": 4, "the rest": 1}, "shares_of_the_highest_filled_state_percent": {"O 2p": 99, "the rest": 1}, "shares_of_the_lowest_empty_state_percent": {"U 5f": 98, "O 2p": 1, "the rest": 1}}, "structure": {"cell": {"a": 9.689, "c": 8.188}, "sites": [["Cs", "2a", 0, 0, 0], ["Cs", "2c", 0, 0.5, 0.135], ["U", "4e", 0.1941, 0.6941, 0.6373], ["S", "2b", 0, 0, 0.5], ["S", "4e", 0.3329, 0.8329, 0.2528], ["O", "4e", 0.1113, 0.6113, 0.4727], ["O", "4e", 0.2431, 0.7431, 0.1604], ["O", "4e", 0.2765, 0.7765, 0.8049], ["O", "4e", 0.3161, 0.8161, 0.432], ["O", "8f", 0.0188, 0.3055, 0.7889], ["O", "8f", 0.0827, 0.09, 0.3928]], "relaxed_in": "r²SCAN", "starting_structure": "a measured one from the Crystallography Open Database"}, "ground_state": {"method": "r²SCAN", "program": "our DFT code", "energy_above_hull_meV_per_atom": 0, "magnetic_order": "none"}, "notes_on_the_results": {"notes": ["The highest energy at which Cs 5p holds most of the states is −5.18 eV, with no empty range between that and the next filled states.", "The remaining notes are on the crystal's structure and ground state.", "The ground state's band edges weren't searched for again with spin–orbit coupling, so its gap with that may be too wide."]}, "run_times": {"this_property": ["Our DFT code, r²SCAN single point with density of states (46 atoms, 3×3×3 k-mesh, 252-point k-mesh for the density of states): 2.4 min on 16 vCPUs (AMD EPYC)."]}}